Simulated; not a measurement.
{"formula": "MnV2O4", "space_group": "P2_1/c", "property": "band gap", "method": {"name": "HSE06, without phonons or spin–orbit coupling", "program": "dft", "known_error": "In our tests on 44 magnetic insulators of 3d metals, HSE06 missed the measured gap, mostly an edge of absorption, by 0.7 eV on average, and was usually too wide."}, "notes": ["Whether the gap is direct is judged in the zone of the magnetic cell, which is twice as large as the crystal's primitive cell and folds its bands.", "Excitations within a partly filled d shell can absorb light far below this gap.", "The remaining notes are on the crystal's structure and ground state.", "r²SCAN+U can choose the wrong magnetic order, or give one to a crystal that really has none.", "With a U, an order of the d orbitals can distort a crystal far more than it really does."], "values": {"band_gap_eV": 2.57, "gap_type": "indirect", "least_direct_gap_eV": 2.71, "sizes_of_the_largest_moments_within_atomic_spheres_μB": {"Mn": 4.29, "V": 1.49}}, "measured": ["Measured on MnV2O4 (Fd-3m): ordered moment 4.2 μB (for Mn, roughly, at 5 K, by neutron diffraction, on a powder).", "Measured on MnV2O4 (tetragonal distorted spinel, I41/a): ordered moment 0.95 μB (single crystal, for V, single-crystal neutron diffraction).", "Measured on MnV2O4 (tetragonal spinel): ordered moment 1.2 μB (for V, neutron diffraction)."], "structure": {"cell": {"a": 2.944, "b": 9.126, "c": 10.82, "beta": 104.11}, "sites": [["Mn", "4e", 0.1141, 0.2469, 0.3505], ["V", "4e", 0.1471, 0.5625, 0.3831], ["V", "4e", 0.3547, 0.0887, 0.6035], ["O", "4e", 0.0233, 0.5348, 0.7807], ["O", "4e", 0.2941, 0.6185, 0.0342], ["O", "4e", 0.3049, 0.5899, 0.5706], ["O", "4e", 0.4239, 0.2056, 0.1713]], "relaxed_in": "r²SCAN+U (U = 1.7 eV on Mn and 1 eV on V)", "starting_structure": "a calculated one from the Materials Project"}, "ground_state": {"method": "r²SCAN+U", "program": "dft", "energy_above_hull_meV_per_atom": 67, "band_gap_eV": 1.17, "magnetic_order": "antiferromagnetic"}, "notes_on_the_results": {"notes": ["The remaining notes are on the crystal's structure and ground state.", "The crystal's relaxation began in space group Pnma with 28 atoms in the primitive cell, and didn't keep that symmetry.", "The crystal lies 67 meV per atom above another structure of this formula, one from the Materials Project in space group I4_1/a."]}, "run_times": {"this_property": ["HSE06 single point with band energies (56 atoms, 16 k-points, bands at 6 k-points, spin-polarised): 3.1 min on 32 vCPUs (Intel Xeon)."]}}